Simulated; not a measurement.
{"formula": "Ba3Pa2PuN6", "space_group": "C2/m", "property": "band gap", "method": {"name": "HSE06, without phonons or spin–orbit coupling", "program": "dft", "known_error": "In our tests HSE06 left no gap in two magnets that are measured to have one of about 1 eV or more."}, "notes": ["The calculation keeps the crystal's symmetry, so it could miss a gap that needs orbitals or charges to order, or atoms to pair.", "The remaining notes are on the crystal's structure and ground state.", "Few compounds of Pa have been made, so a missing competing phase is likelier than usual.", "A partly filled 5f shell has several states in r²SCAN, and a calculation can end in one that is up to 0.1 eV per atom above the lowest, with another gap and another ranking of the magnetic orders. In our tests, r²SCAN's volumes for metals with moments on plutonium ran from 6% too small to 10% too large.", "The ground state's moments on plutonium are the spins alone, without the orbital moments that spin–orbit coupling brings. The real moments on plutonium, and their order, may be quite different, and in many such metals they vanish.", "DFT can miss strong correlation in the 5f bands of protactinium and plutonium, so the real states at the Fermi level may be quite different.", "r²SCAN can give a metal moments that are too large, or that the real one lacks, and can choose the wrong order."], "structure": {"cell": {"a": 16.52, "b": 3.635, "c": 7.659, "beta": 107.43}, "sites": [["Ba", "2a", 0, 0, 0], ["Ba", "4i", 0.3362, 0, 0.6662], ["Pa", "4i", 0.3335, 0, 0.1703], ["Pu", "2c", 0, 0, 0.5], ["N", "4i", 0.1571, 0, 0.6312], ["N", "4i", 0.1838, 0, 0.0389], ["N", "4i", 0.4765, 0, 0.2747]], "relaxed_in": "r²SCAN", "starting_structure": "a calculated one from the Alexandria database"}, "values": {"band_gap_eV": 0.0}, "ground_state": {"method": "r²SCAN", "program": "dft", "energy_above_hull_meV_per_atom": 0, "band_gap_eV": 0.0, "band_gap_with_spin_orbit_eV": 0.0, "magnetic_order": "antiferromagnetic"}, "run_times": {"this_property": ["HSE06 single point with band energies, unfinished (24 atoms, 48 k-points, bands at 9 k-points, spin-polarised): 10 h on 32 vCPUs (Intel Xeon).", "PBEsol+U single point, 3 runs (24 atoms, 12 k-points, spin-polarised): 60 s to 2.3 min each on 4 vCPUs (Intel Xeon), summing to 5.5 min.", "PBEsol+U search for the lowest filling of the orbitals (24 atoms, 12 k-points, spin-polarised, light settings): 1.7 min on 4 vCPUs (Intel Xeon).", "HSE06 single point with band energies (24 atoms, 48 k-points, bands at 9 k-points, spin-polarised): 7.7 h on 32 vCPUs (Intel Xeon).", "Together these used 567 vCPU-hours."]}}